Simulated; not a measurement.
{"material": "monolayer ZrSe₃ on VN(100)", "family": "contacts to monolayer semiconductors", "design": {"channel": "ZrSe3", "contact": "VN", "face": null}, "system": "monolayer ZrSe₃ on VN(100)", "channel": "ZrSe₃", "contact": "VN", "contact_structure": "rock salt", "contact_face": "(100)", "method": "One unstrained sheet on a slab of the contact, relaxed in r²SCAN+rVV10 by our DFT code, with 0.1 eV of Gaussian smearing, from a structure that the learned potential PET-MAD had chosen and relaxed. The free sheet's HSE06 band edges, with spin–orbit shifts from r²SCAN in VASP, are placed by the electrostatic potential at the sheet's innermost atoms. The values are the cells' weighted mean.", "check_against_measurements": {"summary": "Against published spectra of 18 monolayers on clean conductors (such as those of Bruix et al.), hole barriers were 0.20 eV off (root mean square, and 0.64 at worst), and the change from one channel to another 0.13 eV off, while three monolayer transistors' electron barriers (Xing et al. and Liu et al.) were 0.16 to 0.63 eV under the calculated ones. The change from one contact to another is much less sure: in those spectra it was 0.23 eV off, no better than predicting no change (0.20), and in devices, mostly of thicker flakes that were calculated as one sheet, it was 0.34 eV off against 0.42, a gain that rests on one laboratory's series, with only 5 of 14 large calculated changes measured at half their size or more. One more measured contact gave no result, as its relaxation didn't settle. A later comparison, with one spectrum each of MoSSe, WSSe, PtTe₂, phosphorene, arsenene and PbI₂ (such as that of Sakano et al.), was worse: their hole barriers were 0.38 eV off (0.73 for phosphorene), and a change of channel 0.41 eV, against 0.73 for predicting none. Beyond those, only the dichalcogenides of Mo and W, PtSe₂, InSe and GaSe were compared. The other properties, the metallic compounds and most of the other contacts weren't.", "properties": {"electron barrier": {"bar": "missed, with an error of 0.23 eV in a change of contact in spectra, against 0.20 for predicting no change, though it met the bar in devices and, over all the spectra, for a change of channel", "least_change_taken_as_resolved": "0.45 eV"}, "hole barrier": {"bar": "missed, with an error of 0.23 eV in a change of contact in spectra, against 0.20 for predicting no change, though it met the bar in devices and, over all the spectra, for a change of channel", "least_change_taken_as_resolved": "0.45 eV"}}, "failed": {"a barrier's change between two contacts, against spectra": "an error in a change of 0.23 eV, against a bar of 0.40 and 0.20 for predicting no change, though it beat that against devices"}}, "limits": "This is an ideal, clean and static contact to an undoped sheet, unlike a metal that is evaporated straight onto one. The free sheet's edges are moved rigidly, which leaves out the contact's screening of the gap and the mixing of their states. Barriers read from transistors can be far lower. Only pure Fe, Co and Ni have spin, and no charge density wave is looked for, though a contact's free top layer can relax into one. The sheet can shift one thin slab's work function by up to about 0.3 eV.", "caution": "Some of these results are doubtful; see the notes after them.", "definitions": "The electron barrier is the sheet's conduction edge less the Fermi level, and the hole barrier the Fermi level less its valence edge. The spacing is between the two facing planes of atoms. The work of separation parts the two without letting either relax.", "free_sheet": {"structure": "ZrSe₃ type", "lattice_A": [3.761, 5.448], "ionisation_energy_eV": 5.752, "electron_affinity_eV": 4.528}, "values": {"electron_barrier_eV": 0.469, "hole_barrier_eV": 0.755, "work_function_of_slab_underside_eV": 3.795, "vacuum_level_change_on_adding_sheet_eV": 1.262, "rigid_work_of_separation_J_per_m2": 1.297, "spacing_between_outer_planes_A": 2.775}, "cells": [{"contact_thickness": "5 planes", "contact_strains": [0.0276, -0.0076], "area_A2": 102.46, "weight": 0.5, "values": {"electron_barrier_eV": 0.467, "hole_barrier_eV": 0.757, "work_function_of_slab_underside_eV": 3.791, "vacuum_level_change_on_adding_sheet_eV": 1.265, "rigid_work_of_separation_J_per_m2": 1.284, "spacing_between_outer_planes_A": 2.774}, "largest_force_eV_per_A": 0.09, "structure_from_learned_potential": {"cell_A": [[-7.522, 5.448, 0.0], [-3.761, -10.897, 0.0], [0.0, 0.0, 31.27]], "symbols": ["Zr", "Zr", "Se", "Se", "Se", "Se", "Se", "Se", "Zr", "Zr", "Se", "Se", "Se", "Se", "Se", "Se", "Zr", "Zr", "Se", "Se", "Se", "Se", "Se", "Se", "Zr", "Zr", "Se", "Se", "Se", "Se", "Se", "Se", "Zr", "Zr", "Se", "Se", "Se", "Se", "Se", "Se", "V", "V", "V", "V", "V", "V", "V", "V", "V", "V", "V", "V", "N", "N", "N", "N", "N", "N", "N", "N", "N", "N", "N", "N", "V", "V", "V", "V", "V", "V", "V", "V", "V", "V", "V", "V", "N", "N", "N", "N", "N", "N", "N", "N", "N", "N", "N", "N", "V", "V", "V", "V", "V", "V", "V", "V", "V", "V", "V", "V", "N", "N", "N", "N", "N", "N", "N", "N", "N", "N", "N", "N", "V", "V", "V", "V", "V", "V", "V", "V", "V", "V", "V", "V", "N", "N", "N", "N", "N", "N", "N", "N", "N", "N", "N", "N", "V", "V", "V", "V", "V", "V", "V", "V", "V", "V", "V", "V", "N", "N", "N", "N", "N", "N", "N", "N", "N", "N", "N", "N"], "positions_A": [[-15.253, -10.313, 22.608], [-13.394, -7.546, 19.625], [-15.304, -9.018, 18.155], [-13.374, -9.132, 24.247], [-15.208, -6.433, 17.949], [-13.382, -6.019, 24.204], [-15.265, -7.583, 21.597], [-13.38, -4.829, 20.606], [-15.269, -4.838, 22.583], [-13.404, -2.131, 19.564], [-15.32, -3.548, 18.09], [-13.39, -3.669, 24.222], [-15.358, -0.796, 17.94], [-13.366, -0.598, 24.247], [-15.276, -2.113, 21.554], [-13.423, 0.573, 20.663], [-11.478, -10.296, 22.617], [-9.644, -7.525, 19.562], [-11.633, -8.681, 17.916], [-9.605, -9.116, 24.244], [-11.463, -6.054, 18.004], [-9.639, -6.028, 24.245], [-11.485, -7.538, 21.57], [-9.589, -4.821, 20.64], [-11.495, -4.83, 22.598], [-9.551, -2.084, 19.588], [-11.332, -3.348, 18.015], [-9.633, -3.675, 24.27], [-11.524, -0.713, 18.223], [-9.608, -0.587, 24.225], [-11.491, -2.126, 21.557], [-9.572, 0.614, 20.642], [-7.745, -4.854, 22.65], [-5.849, -2.186, 19.607], [-7.677, -3.553, 17.937], [-5.841, -3.694, 24.263], [-7.593, -0.792, 18.0], [-5.84, -0.573, 24.237], [-7.716, -2.136, 21.597], [-5.872, 0.607, 20.614], [-5.373, 1.905, 15.154], [-2.823, 0.957, 15.127], [0.052, -0.159, 15.208], [-6.843, -0.931, 15.196], [-3.711, -1.527, 15.213], [-1.021, -3.006, 15.204], [-7.328, -3.584, 15.226], [-4.688, -4.501, 15.156], [-1.894, -5.532, 15.115], [-8.57, -6.342, 15.205], [-5.548, -7.065, 15.125], [-2.997, -8.423, 15.19], [-9.462, -4.589, 15.338], [-6.523, -5.389, 15.309], [-3.733, -6.381, 15.267], [-6.525, 3.548, 15.293], [-7.434, -8.082, 15.231], [-4.77, -9.114, 15.258], [-7.562, 0.838, 15.277], [-4.704, 0.092, 15.283], [-1.882, -0.924, 15.285], [-8.528, -1.901, 15.251], [-5.633, -2.646, 15.301], [-2.81, -3.662, 15.295], [-6.582, 3.632, 13.237], [-7.522, -8.172, 13.237], [-4.701, -9.08, 13.237], [-7.522, 0.908, 13.237], [-4.701, 0.0, 13.237], [-1.88, -0.908, 13.237], [-8.462, -1.816, 13.237], [-5.642, -2.724, 13.237], [-2.821, -3.632, 13.237], [-9.403, -4.54, 13.237], [-6.582, -5.448, 13.237], [-3.761, -6.356, 13.237], [-2.821, -8.172, 13.269], [-7.522, -3.632, 13.269], [-4.701, -4.54, 13.269], [-3.761, -10.896, 13.269], [-8.462, -6.356, 13.269], [-5.642, -7.264, 13.269], [-0.94, -2.724, 13.269], [-5.642, 1.816, 13.269], [-2.821, 0.908, 13.269], [-1.88, -5.448, 13.269], [-6.582, -0.908, 13.269], [-3.761, -1.816, 13.269], [-3.761, -10.896, 11.308], [-8.462, -6.356, 11.308], [-5.642, -7.264, 11.308], [-0.94, -2.724, 11.308], [-5.642, 1.816, 11.308], [-2.821, 0.908, 11.308], [-1.88, -5.448, 11.308], [-6.582, -0.908, 11.308], [-3.761, -1.816, 11.308], [-2.821, -8.172, 11.308], [-7.522, -3.632, 11.308], [-4.701, -4.54, 11.308], [-3.761, -6.356, 11.152], [-8.462, -1.816, 11.152], [-5.642, -2.724, 11.152], [-4.701, -9.08, 11.152], [-9.403, -4.54, 11.152], [-6.582, -5.448, 11.152], [-1.88, -0.908, 11.152], [-6.582, 3.632, 11.152], [-7.522, -8.172, 11.152], [-2.821, -3.632, 11.152], [-7.522, 0.908, 11.152], [-4.701, 0.0, 11.152], [-4.701, -9.08, 9.028], [-9.403, -4.54, 9.028], [-6.582, -5.448, 9.028], [-1.88, -0.908, 9.028], [-6.582, 3.632, 9.028], [-7.522, -8.172, 9.028], [-2.821, -3.632, 9.028], [-7.522, 0.908, 9.028], [-4.701, 0.0, 9.028], [-3.761, -6.356, 9.028], [-8.462, -1.816, 9.028], [-5.642, -2.724, 9.028], [-4.701, -4.54, 9.168], [-1.88, -5.448, 9.168], [-6.582, -0.908, 9.168], [-5.642, -7.264, 9.168], [-2.821, -8.172, 9.168], [-7.522, -3.632, 9.168], [-2.821, 0.908, 9.168], [-3.761, -10.896, 9.168], [-8.462, -6.356, 9.168], [-3.761, -1.816, 9.168], [-0.94, -2.724, 9.168], [-5.642, 1.816, 9.168], [-5.642, -7.264, 7.242], [-2.821, -8.172, 7.242], [-7.522, -3.632, 7.242], [-2.821, 0.908, 7.242], [-3.761, -10.896, 7.242], [-8.462, -6.356, 7.242], [-3.761, -1.816, 7.242], [-0.94, -2.724, 7.242], [-5.642, 1.816, 7.242], [-4.701, -4.54, 7.242], [-1.88, -5.448, 7.242], [-6.582, -0.908, 7.242], [-5.642, -2.724, 7.0], [-2.821, -3.632, 7.0], [-7.522, 0.908, 7.0], [-6.582, -5.448, 7.0], [-3.761, -6.356, 7.0], [-8.462, -1.816, 7.0], [-7.522, -8.172, 7.0], [-4.701, -9.08, 7.0], [-9.403, -4.54, 7.0], [-4.701, 0.0, 7.0], [-1.88, -0.908, 7.0], [-6.582, 3.632, 7.0]]}, "structure_after_dft": {"cell_A": [[-7.522, 5.448, 0.0], [-3.761, -10.897, 0.0], [0.0, 0.0, 31.27]], "symbols": ["Zr", "Zr", "Se", "Se", "Se", "Se", "Se", "Se", "Zr", "Zr", "Se", "Se", "Se", "Se", "Se", "Se", "Zr", "Zr", "Se", "Se", "Se", "Se", "Se", "Se", "Zr", "Zr", "Se", "Se", "Se", "Se", "Se", "Se", "Zr", "Zr", "Se", "Se", "Se", "Se", "Se", "Se", "V", "V", "V", "V", "V", "V", "V", "V", "V", "V", "V", "V", "N", "N", "N", "N", "N", "N", "N", "N", "N", "N", "N", "N", "V", "V", "V", "V", "V", "V", "V", "V", "V", "V", "V", "V", "N", "N", "N", "N", "N", "N", "N", "N", "N", "N", "N", "N", "V", "V", "V", "V", "V", "V", "V", "V", "V", "V", "V", "V", "N", "N", "N", "N", "N", "N", "N", "N", "N", "N", "N", "N", "V", "V", "V", "V", "V", "V", "V", "V", "V", "V", "V", "V", "N", "N", "N", "N", "N", "N", "N", "N", "N", "N", "N", "N", "V", "V", "V", "V", "V", "V", "V", "V", "V", "V", "V", "V", "N", "N", "N", "N", "N", "N", "N", "N", "N", "N", "N", "N"], "positions_A": [[-15.389, -10.442, 22.642], [-13.515, -7.707, 19.628], [-15.471, -9.162, 18.145], [-13.498, -9.254, 24.255], [-15.346, -6.501, 18.029], [-13.519, -6.163, 24.252], [-15.386, -7.72, 21.628], [-13.511, -4.987, 20.659], [-15.396, -4.981, 22.617], [-13.52, -2.281, 19.667], [-15.432, -3.642, 18.108], [-13.523, -3.81, 24.254], [-15.437, -0.924, 18.065], [-13.493, -0.715, 24.296], [-15.411, -2.255, 21.644], [-13.54, 0.446, 20.704], [-11.618, -10.431, 22.621], [-9.758, -7.687, 19.622], [-11.697, -8.92, 18.027], [-9.745, -9.255, 24.251], [-11.572, -6.246, 18.113], [-9.764, -6.165, 24.291], [-11.629, -7.693, 21.619], [-9.721, -4.972, 20.7], [-11.626, -4.978, 22.643], [-9.728, -2.235, 19.672], [-11.535, -3.561, 18.204], [-9.762, -3.81, 24.299], [-11.689, -0.931, 18.25], [-9.731, -0.711, 24.253], [-11.627, -2.265, 21.668], [-9.737, 0.469, 20.663], [-7.869, -4.988, 22.685], [-5.982, -2.29, 19.639], [-7.842, -3.603, 18.068], [-5.971, -3.809, 24.289], [-7.789, -0.904, 18.082], [-5.982, -0.712, 24.249], [-7.848, -2.267, 21.653], [-5.988, 0.464, 20.638], [-5.309, 1.917, 15.265], [-2.714, 1.026, 15.219], [-0.023, -0.301, 15.304], [-6.924, -1.014, 15.29], [-3.694, -1.495, 15.311], [-0.988, -3.035, 15.304], [-7.633, -3.744, 15.3], [-4.661, -4.25, 15.294], [-1.993, -5.529, 15.21], [-8.292, -6.215, 15.304], [-5.546, -7.079, 15.234], [-2.906, -8.385, 15.254], [-9.477, -4.631, 15.448], [-6.462, -5.36, 15.448], [-3.764, -6.356, 15.379], [-6.527, 3.514, 15.388], [-7.382, -8.047, 15.365], [-4.696, -9.076, 15.386], [-7.577, 0.761, 15.368], [-4.642, 0.147, 15.375], [-1.844, -0.925, 15.412], [-8.62, -1.927, 15.373], [-5.698, -2.615, 15.395], [-2.845, -3.604, 15.414], [-6.582, 3.632, 13.374], [-7.522, -8.172, 13.374], [-4.701, -9.08, 13.374], [-7.522, 0.908, 13.374], [-4.701, 0.0, 13.374], [-1.88, -0.908, 13.374], [-8.462, -1.816, 13.374], [-5.642, -2.724, 13.374], [-2.821, -3.632, 13.374], [-9.403, -4.54, 13.374], [-6.582, -5.448, 13.374], [-3.761, -6.356, 13.374], [-2.821, -8.172, 13.331], [-7.522, -3.632, 13.331], [-4.701, -4.54, 13.331], [-3.761, -10.896, 13.331], [-8.462, -6.356, 13.331], [-5.642, -7.264, 13.331], [-0.94, -2.724, 13.331], [-5.642, 1.816, 13.331], [-2.821, 0.908, 13.331], [-1.88, -5.448, 13.331], [-6.582, -0.908, 13.331], [-3.761, -1.816, 13.331], [-3.761, -10.896, 11.312], [-8.462, -6.356, 11.312], [-5.642, -7.264, 11.312], [-0.94, -2.724, 11.312], [-5.642, 1.816, 11.312], [-2.821, 0.908, 11.312], [-1.88, -5.448, 11.312], [-6.582, -0.908, 11.312], [-3.761, -1.816, 11.312], [-2.821, -8.172, 11.312], [-7.522, -3.632, 11.312], [-4.701, -4.54, 11.312], [-3.761, -6.356, 11.307], [-8.462, -1.816, 11.307], [-5.642, -2.724, 11.307], [-4.701, -9.08, 11.307], [-9.403, -4.54, 11.307], [-6.582, -5.448, 11.307], [-1.88, -0.908, 11.307], [-6.582, 3.632, 11.307], [-7.522, -8.172, 11.307], [-2.821, -3.632, 11.307], [-7.522, 0.908, 11.307], [-4.701, 0.0, 11.307], [-4.701, -9.08, 9.264], [-9.403, -4.54, 9.264], [-6.582, -5.448, 9.264], [-1.88, -0.908, 9.264], [-6.582, 3.632, 9.264], [-7.522, -8.172, 9.264], [-2.821, -3.632, 9.264], [-7.522, 0.908, 9.264], [-4.701, 0.0, 9.264], [-3.761, -6.356, 9.264], [-8.462, -1.816, 9.264], [-5.642, -2.724, 9.264], [-4.701, -4.54, 9.283], [-1.88, -5.448, 9.283], [-6.582, -0.908, 9.283], [-5.642, -7.264, 9.283], [-2.821, -8.172, 9.283], [-7.522, -3.632, 9.283], [-2.821, 0.908, 9.283], [-3.761, -10.896, 9.283], [-8.462, -6.356, 9.283], [-3.761, -1.816, 9.283], [-0.94, -2.724, 9.283], [-5.642, 1.816, 9.283], [-5.642, -7.264, 7.4], [-2.821, -8.172, 7.4], [-7.522, -3.632, 7.4], [-2.821, 0.908, 7.4], [-3.761, -10.896, 7.4], [-8.462, -6.356, 7.4], [-3.761, -1.816, 7.4], [-0.94, -2.724, 7.4], [-5.642, 1.816, 7.4], [-4.701, -4.54, 7.4], [-1.88, -5.448, 7.4], [-6.582, -0.908, 7.4], [-5.642, -2.724, 7.148], [-2.821, -3.632, 7.148], [-7.522, 0.908, 7.148], [-6.582, -5.448, 7.148], [-3.761, -6.356, 7.148], [-8.462, -1.816, 7.148], [-7.522, -8.172, 7.148], [-4.701, -9.08, 7.148], [-9.403, -4.54, 7.148], [-4.701, 0.0, 7.148], [-1.88, -0.908, 7.148], [-6.582, 3.632, 7.148]]}}, {"contact_thickness": "6 planes", "contact_strains": [0.0276, -0.0076], "area_A2": 102.46, "weight": 0.5, "values": {"electron_barrier_eV": 0.471, "hole_barrier_eV": 0.753, "work_function_of_slab_underside_eV": 3.8, "vacuum_level_change_on_adding_sheet_eV": 1.258, "rigid_work_of_separation_J_per_m2": 1.311, "spacing_between_outer_planes_A": 2.776}, "largest_force_eV_per_A": 0.022, "structure_from_learned_potential": {"cell_A": [[-7.522, 5.448, 0.0], [-3.761, -10.897, 0.0], [0.0, 0.0, 33.464]], "symbols": ["Zr", "Zr", "Se", "Se", "Se", "Se", "Se", "Se", "Zr", "Zr", "Se", "Se", "Se", "Se", "Se", "Se", "Zr", "Zr", "Se", "Se", "Se", "Se", "Se", "Se", "Zr", "Zr", "Se", "Se", "Se", "Se", "Se", "Se", "Zr", "Zr", "Se", "Se", "Se", "Se", "Se", "Se", "V", "V", "V", "V", "V", "V", "V", "V", "V", "V", "V", "V", "N", "N", "N", "N", "N", "N", "N", "N", "N", "N", "N", "N", "V", "V", "V", "V", "V", "V", "V", "V", "V", "V", "V", "V", "N", "N", "N", "N", "N", "N", "N", "N", "N", "N", "N", "N", "V", "V", "V", "V", "V", "V", "V", "V", "V", "V", "V", "V", "N", "N", "N", "N", "N", "N", "N", "N", "N", "N", "N", "N", "V", "V", "V", "V", "V", "V", "V", "V", "V", "V", "V", "V", "N", "N", "N", "N", "N", "N", "N", "N", "N", "N", "N", "N", "V", "V", "V", "V", "V", "V", "V", "V", "V", "V", "V", "V", "N", "N", "N", "N", "N", "N", "N", "N", "N", "N", "N", "N", "V", "V", "V", "V", "V", "V", "V", "V", "V", "V", "V", "V", "N", "N", "N", "N", "N", "N", "N", "N", "N", "N", "N", "N"], "positions_A": [[-14.179, -3.546, 24.818], [-12.265, -0.815, 21.75], [-14.063, -1.999, 20.111], [-12.307, -2.386, 26.461], [-14.187, 0.64, 20.332], [-12.324, 0.694, 26.43], [-14.176, -0.829, 23.739], [-12.277, 1.903, 22.837], [-14.189, 1.879, 24.796], [-12.336, 4.667, 21.848], [-14.205, 3.316, 20.309], [-12.324, 3.046, 26.464], [-14.16, 5.957, 20.324], [-12.313, 6.166, 26.42], [-14.208, 4.617, 23.817], [-12.274, 7.37, 22.836], [-10.442, -3.568, 24.81], [-8.546, -0.875, 21.807], [-10.412, -2.353, 20.123], [-8.553, -2.41, 26.446], [-10.321, 0.401, 20.18], [-8.543, 0.712, 26.443], [-10.435, -0.86, 23.777], [-8.592, 1.889, 22.847], [-10.434, 1.887, 24.832], [-8.571, 4.601, 21.794], [-10.567, 3.429, 20.151], [-8.544, 3.062, 26.456], [-10.423, 5.974, 20.156], [-8.55, 6.157, 26.445], [-10.424, 4.634, 23.797], [-8.556, 7.343, 22.815], [-6.674, 1.9, 24.8], [-4.792, 4.629, 21.756], [-6.695, 3.145, 20.397], [-4.793, 3.068, 26.447], [-6.777, 5.852, 20.142], [-4.784, 6.137, 26.415], [-6.668, 4.622, 23.763], [-4.815, 7.322, 22.83], [-5.672, 1.882, 17.26], [-2.712, 0.837, 17.343], [-0.016, 0.061, 17.325], [-6.624, -1.035, 17.302], [-3.848, -1.953, 17.313], [-0.765, -2.602, 17.251], [-7.476, -3.554, 17.265], [-4.643, -4.54, 17.247], [-2.032, -5.415, 17.316], [-8.49, -6.45, 17.23], [-5.866, -7.386, 17.334], [-2.778, -7.974, 17.364], [-9.345, -4.507, 17.352], [-6.62, -5.48, 17.354], [-3.86, -6.341, 17.431], [-6.549, 3.697, 17.456], [-7.599, -8.274, 17.463], [-4.705, -9.054, 17.466], [-7.542, 0.94, 17.367], [-4.736, -0.041, 17.369], [-1.836, -0.929, 17.431], [-8.487, -1.766, 17.473], [-5.627, -2.786, 17.488], [-2.799, -3.612, 17.414], [-6.582, 3.632, 15.465], [-7.522, -8.172, 15.465], [-4.701, -9.08, 15.465], [-7.522, 0.908, 15.465], [-4.701, 0.0, 15.465], [-1.88, -0.908, 15.465], [-8.462, -1.816, 15.465], [-5.642, -2.724, 15.465], [-2.821, -3.632, 15.465], [-9.403, -4.54, 15.465], [-6.582, -5.448, 15.465], [-3.761, -6.356, 15.465], [-2.821, -8.172, 15.325], [-7.522, -3.632, 15.325], [-4.701, -4.54, 15.325], [-3.761, -10.896, 15.325], [-8.462, -6.356, 15.325], [-5.642, -7.264, 15.325], [-0.94, -2.724, 15.325], [-5.642, 1.816, 15.325], [-2.821, 0.908, 15.325], [-1.88, -5.448, 15.325], [-6.582, -0.908, 15.325], [-3.761, -1.816, 15.325], [-3.761, -10.896, 13.161], [-8.462, -6.356, 13.161], [-5.642, -7.264, 13.161], [-0.94, -2.724, 13.161], [-5.642, 1.816, 13.161], [-2.821, 0.908, 13.161], [-1.88, -5.448, 13.161], [-6.582, -0.908, 13.161], [-3.761, -1.816, 13.161], [-2.821, -8.172, 13.161], [-7.522, -3.632, 13.161], [-4.701, -4.54, 13.161], [-3.761, -6.356, 13.321], [-8.462, -1.816, 13.321], [-5.642, -2.724, 13.321], [-4.701, -9.08, 13.321], [-9.403, -4.54, 13.321], [-6.582, -5.448, 13.321], [-1.88, -0.908, 13.321], [-6.582, 3.632, 13.321], [-7.522, -8.172, 13.321], [-2.821, -3.632, 13.321], [-7.522, 0.908, 13.321], [-4.701, 0.0, 13.321], [-4.701, -9.08, 11.338], [-9.403, -4.54, 11.338], [-6.582, -5.448, 11.338], [-1.88, -0.908, 11.338], [-6.582, 3.632, 11.338], [-7.522, -8.172, 11.338], [-2.821, -3.632, 11.338], [-7.522, 0.908, 11.338], [-4.701, 0.0, 11.338], [-3.761, -6.356, 11.338], [-8.462, -1.816, 11.338], [-5.642, -2.724, 11.338], [-4.701, -4.54, 11.153], [-1.88, -5.448, 11.153], [-6.582, -0.908, 11.153], [-5.642, -7.264, 11.153], [-2.821, -8.172, 11.153], [-7.522, -3.632, 11.153], [-2.821, 0.908, 11.153], [-3.761, -10.896, 11.153], [-8.462, -6.356, 11.153], [-3.761, -1.816, 11.153], [-0.94, -2.724, 11.153], [-5.642, 1.816, 11.153], [-5.642, -7.264, 9.024], [-2.821, -8.172, 9.024], [-7.522, -3.632, 9.024], [-2.821, 0.908, 9.024], [-3.761, -10.896, 9.024], [-8.462, -6.356, 9.024], [-3.761, -1.816, 9.024], [-0.94, -2.724, 9.024], [-5.642, 1.816, 9.024], [-4.701, -4.54, 9.024], [-1.88, -5.448, 9.024], [-6.582, -0.908, 9.024], [-5.642, -2.724, 9.159], [-2.821, -3.632, 9.159], [-7.522, 0.908, 9.159], [-6.582, -5.448, 9.159], [-3.761, -6.356, 9.159], [-8.462, -1.816, 9.159], [-7.522, -8.172, 9.159], [-4.701, -9.08, 9.159], [-9.403, -4.54, 9.159], [-4.701, 0.0, 9.159], [-1.88, -0.908, 9.159], [-6.582, 3.632, 9.159], [-6.582, -5.448, 7.239], [-3.761, -6.356, 7.239], [-8.462, -1.816, 7.239], [-7.522, -8.172, 7.239], [-4.701, -9.08, 7.239], [-9.403, -4.54, 7.239], [-4.701, 0.0, 7.239], [-1.88, -0.908, 7.239], [-6.582, 3.632, 7.239], [-5.642, -2.724, 7.239], [-2.821, -3.632, 7.239], [-7.522, 0.908, 7.239], [-6.582, -0.908, 7.0], [-3.761, -1.816, 7.0], [-0.94, -2.724, 7.0], [-7.522, -3.632, 7.0], [-4.701, -4.54, 7.0], [-1.88, -5.448, 7.0], [-8.462, -6.356, 7.0], [-5.642, -7.264, 7.0], [-2.821, -8.172, 7.0], [-5.642, 1.816, 7.0], [-2.821, 0.908, 7.0], [-3.761, -10.896, 7.0]]}, "structure_after_dft": {"cell_A": [[-7.522, 5.448, 0.0], [-3.761, -10.897, 0.0], [0.0, 0.0, 33.464]], "symbols": ["Zr", "Zr", "Se", "Se", "Se", "Se", "Se", "Se", "Zr", "Zr", "Se", "Se", "Se", "Se", "Se", "Se", "Zr", "Zr", "Se", "Se", "Se", "Se", "Se", "Se", "Zr", "Zr", "Se", "Se", "Se", "Se", "Se", "Se", "Zr", "Zr", "Se", "Se", "Se", "Se", "Se", "Se", "V", "V", "V", "V", "V", "V", "V", "V", "V", "V", "V", "V", "N", "N", "N", "N", "N", "N", "N", "N", "N", "N", "N", "N", "V", "V", "V", "V", "V", "V", "V", "V", "V", "V", "V", "V", "N", "N", "N", "N", "N", "N", "N", "N", "N", "N", "N", "N", "V", "V", "V", "V", "V", "V", "V", "V", "V", "V", "V", "V", "N", "N", "N", "N", "N", "N", "N", "N", "N", "N", "N", "N", "V", "V", "V", "V", "V", "V", "V", "V", "V", "V", "V", "V", "N", "N", "N", "N", "N", "N", "N", "N", "N", "N", "N", "N", "V", "V", "V", "V", "V", "V", "V", "V", "V", "V", "V", "V", "N", "N", "N", "N", "N", "N", "N", "N", "N", "N", "N", "N", "V", "V", "V", "V", "V", "V", "V", "V", "V", "V", "V", "V", "N", "N", "N", "N", "N", "N", "N", "N", "N", "N", "N", "N"], "positions_A": [[-14.414, -3.172, 24.709], [-12.545, -0.464, 21.649], [-14.365, -1.769, 20.109], [-12.534, -2.0, 26.332], [-14.516, 0.986, 20.131], [-12.562, 1.075, 26.321], [-14.417, -0.452, 23.666], [-12.553, 2.258, 22.711], [-14.432, 2.255, 24.684], [-12.537, 5.011, 21.731], [-14.382, 3.765, 20.118], [-12.557, 3.428, 26.323], [-14.363, 6.383, 20.308], [-12.548, 6.54, 26.32], [-14.44, 4.976, 23.704], [-12.513, 7.728, 22.744], [-10.667, -3.183, 24.693], [-8.774, -0.463, 21.682], [-10.616, -1.92, 20.128], [-8.782, -2.012, 26.317], [-10.695, 0.824, 20.123], [-8.788, 1.08, 26.32], [-10.679, -0.481, 23.666], [-8.817, 2.245, 22.737], [-10.684, 2.247, 24.697], [-8.809, 4.956, 21.734], [-10.743, 3.649, 20.129], [-8.793, 3.431, 26.313], [-10.622, 6.32, 20.126], [-8.778, 6.543, 26.337], [-10.672, 4.987, 23.726], [-8.788, 7.709, 22.724], [-6.906, 2.264, 24.69], [-5.043, 4.989, 21.688], [-6.945, 3.599, 20.332], [-5.029, 3.444, 26.328], [-6.999, 6.214, 20.136], [-5.025, 6.532, 26.315], [-6.902, 4.999, 23.71], [-5.031, 7.71, 22.716], [-5.703, 1.599, 17.3], [-2.92, 0.774, 17.353], [0.102, 0.255, 17.352], [-6.656, -1.177, 17.357], [-3.61, -1.666, 17.354], [-0.864, -2.528, 17.286], [-7.564, -3.947, 17.354], [-4.379, -4.439, 17.309], [-1.775, -5.326, 17.286], [-8.576, -6.448, 17.273], [-5.975, -7.371, 17.337], [-2.764, -7.845, 17.364], [-9.404, -4.508, 17.474], [-6.624, -5.595, 17.405], [-3.719, -6.21, 17.414], [-6.594, 3.636, 17.443], [-7.674, -8.298, 17.441], [-4.734, -8.969, 17.44], [-7.507, 0.913, 17.449], [-4.782, -0.094, 17.495], [-1.763, -0.817, 17.49], [-8.444, -1.837, 17.475], [-5.598, -2.839, 17.433], [-2.681, -3.495, 17.43], [-6.582, 3.632, 15.451], [-7.522, -8.172, 15.451], [-4.701, -9.08, 15.451], [-7.522, 0.908, 15.451], [-4.701, 0.0, 15.451], [-1.88, -0.908, 15.451], [-8.462, -1.816, 15.451], [-5.642, -2.724, 15.451], [-2.821, -3.632, 15.451], [-9.403, -4.54, 15.451], [-6.582, -5.448, 15.451], [-3.761, -6.356, 15.451], [-2.821, -8.172, 15.357], [-7.522, -3.632, 15.357], [-4.701, -4.54, 15.357], [-3.761, -10.896, 15.357], [-8.462, -6.356, 15.357], [-5.642, -7.264, 15.357], [-0.94, -2.724, 15.357], [-5.642, 1.816, 15.357], [-2.821, 0.908, 15.357], [-1.88, -5.448, 15.357], [-6.582, -0.908, 15.357], [-3.761, -1.816, 15.357], [-3.761, -10.896, 13.234], [-8.462, -6.356, 13.234], [-5.642, -7.264, 13.234], [-0.94, -2.724, 13.234], [-5.642, 1.816, 13.234], [-2.821, 0.908, 13.234], [-1.88, -5.448, 13.234], [-6.582, -0.908, 13.234], [-3.761, -1.816, 13.234], [-2.821, -8.172, 13.234], [-7.522, -3.632, 13.234], [-4.701, -4.54, 13.234], [-3.761, -6.356, 13.347], [-8.462, -1.816, 13.347], [-5.642, -2.724, 13.347], [-4.701, -9.08, 13.347], [-9.403, -4.54, 13.347], [-6.582, -5.448, 13.347], [-1.88, -0.908, 13.347], [-6.582, 3.632, 13.347], [-7.522, -8.172, 13.347], [-2.821, -3.632, 13.347], [-7.522, 0.908, 13.347], [-4.701, 0.0, 13.347], [-4.701, -9.08, 11.357], [-9.403, -4.54, 11.357], [-6.582, -5.448, 11.357], [-1.88, -0.908, 11.357], [-6.582, 3.632, 11.357], [-7.522, -8.172, 11.357], [-2.821, -3.632, 11.357], [-7.522, 0.908, 11.357], [-4.701, 0.0, 11.357], [-3.761, -6.356, 11.357], [-8.462, -1.816, 11.357], [-5.642, -2.724, 11.357], [-4.701, -4.54, 11.222], [-1.88, -5.448, 11.222], [-6.582, -0.908, 11.222], [-5.642, -7.264, 11.222], [-2.821, -8.172, 11.222], [-7.522, -3.632, 11.222], [-2.821, 0.908, 11.222], [-3.761, -10.896, 11.222], [-8.462, -6.356, 11.222], [-3.761, -1.816, 11.222], [-0.94, -2.724, 11.222], [-5.642, 1.816, 11.222], [-5.642, -7.264, 9.137], [-2.821, -8.172, 9.137], [-7.522, -3.632, 9.137], [-2.821, 0.908, 9.137], [-3.761, -10.896, 9.137], [-8.462, -6.356, 9.137], [-3.761, -1.816, 9.137], [-0.94, -2.724, 9.137], [-5.642, 1.816, 9.137], [-4.701, -4.54, 9.137], [-1.88, -5.448, 9.137], [-6.582, -0.908, 9.137], [-5.642, -2.724, 9.22], [-2.821, -3.632, 9.22], [-7.522, 0.908, 9.22], [-6.582, -5.448, 9.22], [-3.761, -6.356, 9.22], [-8.462, -1.816, 9.22], [-7.522, -8.172, 9.22], [-4.701, -9.08, 9.22], [-9.403, -4.54, 9.22], [-4.701, 0.0, 9.22], [-1.88, -0.908, 9.22], [-6.582, 3.632, 9.22], [-6.582, -5.448, 7.307], [-3.761, -6.356, 7.307], [-8.462, -1.816, 7.307], [-7.522, -8.172, 7.307], [-4.701, -9.08, 7.307], [-9.403, -4.54, 7.307], [-4.701, 0.0, 7.307], [-1.88, -0.908, 7.307], [-6.582, 3.632, 7.307], [-5.642, -2.724, 7.307], [-2.821, -3.632, 7.307], [-7.522, 0.908, 7.307], [-6.582, -0.908, 7.05], [-3.761, -1.816, 7.05], [-0.94, -2.724, 7.05], [-7.522, -3.632, 7.05], [-4.701, -4.54, 7.05], [-1.88, -5.448, 7.05], [-8.462, -6.356, 7.05], [-5.642, -7.264, 7.05], [-2.821, -8.172, 7.05], [-5.642, 1.816, 7.05], [-2.821, 0.908, 7.05], [-3.761, -10.896, 7.05]]}}], "notes_on_the_results": {"notes": ["a bond in the sheet has changed by over 10%, so the barriers only say where the free sheet's edges would lie"]}, "run_times": ["starting structure from the learned potential PET-MAD, 2 runs (160 to 184 atoms): 153 to 242 s each on 16 vCPUs (AMD EPYC).", "r²SCAN+rVV10 relaxation in our DFT code, 3 runs (160 to 184 atoms): 1,408 to 2,761 s each on 60 vCPUs (AMD EPYC).", "r²SCAN+rVV10 single point in our DFT code, 2 runs (160 to 184 atoms): 367 to 429 s each on 60 vCPUs (AMD EPYC, Intel Xeon).", "r²SCAN+rVV10 single points on the whole and its two parts in our DFT code, 2 runs (160 to 184 atoms): 237 to 299 s each on 60 vCPUs (AMD EPYC)."]}